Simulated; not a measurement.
{"formula": "NaAuO2", "space_group": "Cmcm", "property": "refractive index and optical absorption", "method": {"name": "r²SCAN by independent particles, moved to HSE06's gap, without excitons, local fields, phonons or spin–orbit coupling", "program": "dft", "known_error": "In our tests on 54 crystals with direct gaps over 1.2 eV, it missed the refractive index measured below the gap by 3% on average, while Abbe numbers were about a quarter too high, and absorption near the edge was often only half the measured."}, "notes": ["If p, d or f levels of Au form a band edge, spin–orbit coupling mixes them, which can brighten a weak or forbidden transition, though not one that parity forbids, and can shrink the spread between polarisations.", "If this gap lies between the filled and the empty d levels of Au, excitations within that shell can absorb light far below it.", "The onsets share the error of HSE06's gap. In our one test on a compound with trivalent Cu, Ag or Au, the mixed-valent AgO, HSE06's gap was a few tenths of an eV narrower than the measured one, though it often overstates other metals' gaps between d levels.", "Coordinates of k are in the reciprocal axes of the conventional cell.", "The remaining notes are on the crystal's structure and ground state.", "A real form can lie above another if it is made at high pressure or temperature. DFT can also misrank two forms, as r²SCAN puts rutile above anatase, and hcp Co above bcc.", "In our tests on compounds of Rh, Ir, Pd, Pt or Au with oxygen or a halogen, the gap in r²SCAN was typically 30 to 50% narrower than HSE06's, which may itself be too wide."], "structure": {"cell": {"a": 3.549, "b": 11.238, "c": 5.885}, "sites": [["Na", "4c", 0, 0.2163, 0.25], ["Au", "4c", 0, 0.4967, 0.25], ["O", "8f", 0, 0.3786, 0.5069]], "relaxed_in": "r²SCAN", "starting_structure": "a calculated one from the Materials Project"}, "values": {"refractive_index_at_long_wavelengths": 2.04, "electronic_permittivity": 4.15, "refractive_index_at_589_nm": 2.11, "refractive_index_at_589_nm_by_polarisation": {"along a": 1.75, "along b": 2.19, "along c": 2.33}, "birefringence_at_long_wavelengths": 0.521, "birefringence_at_589_nm": 0.581, "abbe_number": 21, "onset_of_direct_absorption_at_1_per_μm_eV": 3.8, "onset_above_band_gap_eV": 0.99, "onset_of_direct_absorption_at_10_per_μm_eV": 4.19, "direct_absorption_at_589_nm_per_μm": 0, "efficiency_of_an_ideal_solar_cell_0.5_μm_thick_by_direct_absorption_percent": 0.4}, "ground_state": {"method": "r²SCAN", "program": "dft", "energy_above_hull_meV_per_atom": 51, "magnetic_order": "none"}, "notes_on_the_results": {"notes": ["Every transition is moved up by 1.38 eV, which makes the least direct gap 3.37 eV, as in HSE06. The band gap in HSE06 is 2.81 eV, and without phonons nothing is absorbed between the two.", "The transition across r²SCAN's least direct gap, at a point near k = (0, 1, 0.35), is forbidden or nearly so: its Kane energy 2|p|²/m is under 0.01 eV. The first transition at that point whose mean Kane energy is 1 eV or more lies 2.48 eV higher.", "Direct absorption that is under 1 per μm, but can still matter in a thick piece, begins at the least direct gap of 3.37 eV.", "Some polarisation reaches 1 per μm at 3.59 eV, and at 4.13 eV all of them do, a spread of 0.54 eV. By axis, it is first reached at 3.59 eV along a, 3.78 eV along b and 4.13 eV along c.", "Up to 10 eV, the mean ε₂, smoothed, has peaks of 1.9 at 4.5 eV, 10 at 5.8 eV and 6.5 at 7.7 eV.", "Sunlight (AM1.5G) offers 3.0 mA/cm² above the band gap of 2.81 eV, of which a film 500 nm thick on a mirror, with no reflection at its front, absorbs 0.2 by direct transitions. With only the radiative loss of a perfect absorber with that gap, a film's efficiency would be 0.4%. With so indirect a gap a real film also absorbs with a phonon's help, as silicon does, and could be far more efficient.", "Spin–orbit coupling, which is left out, widens the band gap by 0.06 eV, but hardly changes the least direct one.", "In hindsight, the test on AgO probably shows no error of HSE06's.", "The remaining notes are on the crystal's structure and ground state.", "The crystal lies 51 meV per atom above another structure of this formula, one built by analogy with a form of NaAuSe₂, in space group P2_1/c."]}, "run_times": {"this_property": ["HSE06 single point with band energies (8 atoms, 144 k-points, bands at 3 k-points): 23 s on 16 vCPUs (AMD EPYC).", "r²SCAN single point with independent-particle optics, 2 runs (8 atoms, 144 k-points): 9 s (1 k-point for the optics, 13 empty bands) and 92 s (26 empty bands) on 4 vCPUs (AMD EPYC).", "Together these used 13 vCPU-minutes."]}}